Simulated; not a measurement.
{"conductor": "Ir (fcc)", "boundary": "Σ21 (541)[-111] symmetric tilt boundary", "disorientation_deg": 21.8, "series": ["The resistance of grain boundaries in Ir (fcc): symmetric tilt about [-111]", "The resistance of the Σ21 (541)[-111] symmetric tilt boundary in cubic conductors"], "method": "Landauer transmission at zero bias between two semi-infinite perfect crystals, from plane-wave PAW DFT in our DFT code, in r²SCAN, PBEsol, LAK (the meta-GGA of Lebeda, Aschebrock and Kümmel) and PBEsol+SOC (with spin–orbit coupling), all on one structure. The junction's potential comes from a slab of 162 atoms, with about 15 Å or more of each crystal, k-points that span 38 Å or more, a Gaussian smearing of 0.1 eV and no search for lower electronic states. In r²SCAN, PBEsol and LAK the program then solved that slab again with Fermi–Dirac occupations at 300 K, on k-points that it chose for an error of 1% in the resistance (146 inequivalent ones in r²SCAN, where the table of runs counts the first run's). Each crystal's potential comes from a bulk run of its own. The plane waves fade out smoothly around 570 eV in r²SCAN, 330 eV in PBEsol, 570 eV in LAK and 330 eV in PBEsol+SOC. The conductance per area, G, is averaged over the electrons' energies at 300 K, with the atoms at rest, and is summed over 341 inequivalent k-points in r²SCAN, which the program refined. With G₁ and G₂ the perfect crystals' ballistic conductances, the specific resistance is 1/G − (1/G₁ + 1/G₂)/2, a formula that takes the arriving electrons' directions to be randomised. 1 fΩ m² is 10⁻¹⁵ Ω m². In PBEsol+SOC we left out the program's second self-consistent run, at 300 K and on refined k-points.", "structure_found_by": "The clean boundary is flat, ordered and at 0 K. 610 trials on interatomic potentials, ranked by the learned potential PET-MAD, proposed its forms. r²SCAN relaxed the best in a periodic bicrystal, whose boundaries are about 12 Å apart, and this is the lowest that ended soundly, or the simplest that ties with it. It was then set between two perfect crystals at r²SCAN's lattice, which were held at the offset of that bicrystal's grains, and r²SCAN relaxed the 18 Å between them again, in a slab with about 7 Å or more of each.", "tests": "On 15 ordered grain boundaries in 11 conductors, 25 Å of each crystal in the slab changed the resistance by at most 0.5%. Relaxing a region about 10 Å thicker around each of those boundaries changed its resistance by at most 2%. As a second code, SIESTA with TBtrans repeated 200 of our smaller ordered boundaries in PBEsol, on the same structures and by the same formula. Of those, 95 had a guest, and 183 were drawn at random. It gave no result on 2 more. Our DFT code's whole resistance differed from SIESTA's by a median 1.3%, and by at most 20%.", "lab_check": "This method missed its lab check. As a share of what measured polycrystals show for each boundary crossed, which is itself uncertain by up to twofold, the median resistance of clean coincidence boundaries was about 90% in Al, 20% in Cu and 20% in Ni. Against less certain measurements it was about 50% in Au and 80% in Mo. Aluminium's coherent twin resisted 9 times as much as in its one measurement, in each of two programs. Earlier studies by this method missed too, as real boundaries in bulk metals resisted more than the calculated ones.", "doubts": ["Some of these results are doubtful; see the notes after them."], "results": {"r²SCAN": {"specific_resistance_fOhm_m2": 0.442, "conductance_per_fOhm_m2": 1.066, "perfect_crystal's_ballistic_conductance_per_fOhm_m2": 2.02, "percent_of_channels_reflected": 47.1, "program's_estimate_of_the_k_sum's_error_in_the_conductance_percent": 0.9}, "PBEsol": {"specific_resistance_fOhm_m2": 0.434, "conductance_per_fOhm_m2": 1.079, "perfect_crystal's_ballistic_conductance_per_fOhm_m2": 2.03, "percent_of_channels_reflected": 46.9, "program's_estimate_of_the_k_sum's_error_in_the_conductance_percent": 0.9}, "LAK": {"specific_resistance_fOhm_m2": 0.463, "conductance_per_fOhm_m2": 1.034, "perfect_crystal's_ballistic_conductance_per_fOhm_m2": 1.98, "percent_of_channels_reflected": 47.9, "program's_estimate_of_the_k_sum's_error_in_the_conductance_percent": 0.9}, "PBEsol+SOC": {"specific_resistance_fOhm_m2": 0.477, "conductance_per_fOhm_m2": 1.004, "perfect_crystal's_ballistic_conductance_per_fOhm_m2": 1.92, "percent_of_channels_reflected": 47.8, "program's_estimate_of_the_k_sum's_error_in_the_conductance_percent": 0.9}}, "range_across_methods_as_percent_of_their_mean": 9.3, "resistivity_that_one_such_boundary_across_a_line_every_10_nm_would_add_uOhm_cm": {"r²SCAN": 4.42, "PBEsol": 4.34, "LAK": 4.63, "PBEsol+SOC": 4.77}, "copper_calculated_likewise": {"boundary": "Σ21 (541)[-111] symmetric tilt boundary", "specific_resistance_fOhm_m2": {"r²SCAN": 0.115, "PBEsol": 0.114, "LAK": 0.118}, "this_boundary's_over_that": {"r²SCAN": 3.8, "PBEsol": 3.8, "LAK": 3.9}}, "the_boundary": {"about": "In r²SCAN, for the clean boundary in the periodic bicrystal. A bond joins atoms within 3.28 Å. An atom is disturbed if its neighbours lie, as a root mean square, over a tenth of the shortest bond from their places in either grain.", "lattice_constants_A": [3.845, 3.845, 3.845], "energy_J_m2": 1.904, "excess_volume_A3_per_A2": 0.36, "repeat's_area_A2": 47.9, "the_boundary's_plane_is": "a mirror", "disturbed_atoms_per_nm2": 33.4, "net_bonds_missing_per_nm2": 18.8, "shortest_distances_A": {"bicrystal": {"Ir–Ir": 2.39}, "bulk": {"Ir–Ir": 2.72}}}, "its_electrons": {"method": "r²SCAN", "percent_reflected_at_0.15_eV_below_the_Fermi_level_at_it_and_0.15_eV_above": [48, 47, 47], "least_and_most_Bader_charge_e": {"between_the_crystals": {"Ir": [-0.04, 0.02]}, "in_the_lower_crystal": {"Ir": 0.0}}}, "structure": {"repeat_in_the_plane_A": [[6.6597, 0.0, 0.0], [0.0, 7.1933, 0.0]], "lower_crystal": {"fills_the_heights_below_A": 3.148, "vectors_A": [[-6.6597, 0.0, 0.0], [0.0, -7.1933, 0.0], [-2.2199, 1.5414, 0.2966]], "atoms_A": [["Ir", 4.44, 6.423, 5.966]]}, "atoms_between_A": [["Ir", 4.442, 6.943, 3.28], ["Ir", 2.219, 1.285, 3.604], ["Ir", -0.006, 2.825, 3.895], ["Ir", 4.432, 4.366, 4.178], ["Ir", 2.216, 5.911, 4.462], ["Ir", 0.004, 0.259, 4.795], ["Ir", 4.442, 1.801, 5.085], ["Ir", 2.211, 3.339, 5.369], ["Ir", -0.001, 4.88, 5.651], ["Ir", 4.442, 6.425, 5.913], ["Ir", 2.228, 0.781, 6.278], ["Ir", 0.001, 2.31, 6.582], ["Ir", 4.437, 3.85, 6.845], ["Ir", 2.224, 5.403, 7.115], ["Ir", 0.008, 6.948, 7.468], ["Ir", 4.447, 1.281, 7.761], ["Ir", 2.218, 2.814, 8.066], ["Ir", -0.003, 4.381, 8.317], ["Ir", 4.438, 5.938, 8.546], ["Ir", 2.226, 0.256, 8.957], ["Ir", 0.012, 1.763, 9.296], ["Ir", 4.442, 3.302, 9.497], ["Ir", 2.198, 4.891, 9.718], ["Ir", 0.033, 6.44, 10.165], ["Ir", 4.457, 0.762, 10.491], ["Ir", 2.199, 2.216, 10.837], ["Ir", 0.0, 3.856, 10.941], ["Ir", 4.437, 5.395, 11.038], ["Ir", 2.244, 4.461, 12.229], ["Ir", 4.481, 2.867, 12.229], ["Ir", 0.002, 1.216, 12.229], ["Ir", 2.51, 7.09, 12.229], ["Ir", 4.437, 5.395, 13.42], ["Ir", 0.0, 3.856, 13.517], ["Ir", 2.199, 2.216, 13.621], ["Ir", 4.457, 0.762, 13.967], ["Ir", 0.033, 6.44, 14.293], ["Ir", 2.198, 4.891, 14.74], ["Ir", 4.442, 3.302, 14.961], ["Ir", 0.012, 1.763, 15.162], ["Ir", 2.226, 0.256, 15.502], ["Ir", 4.438, 5.938, 15.912], ["Ir", -0.003, 4.381, 16.141], ["Ir", 2.218, 2.814, 16.392], ["Ir", 4.447, 1.281, 16.697], ["Ir", 0.008, 6.948, 16.99], ["Ir", 2.224, 5.403, 17.343], ["Ir", 4.437, 3.85, 17.613], ["Ir", 0.001, 2.31, 17.876], ["Ir", 2.228, 0.781, 18.18], ["Ir", 4.442, 6.425, 18.545], ["Ir", -0.001, 4.88, 18.807], ["Ir", 2.211, 3.339, 19.089], ["Ir", 4.442, 1.801, 19.373], ["Ir", 0.004, 0.259, 19.663], ["Ir", 2.216, 5.911, 19.996], ["Ir", 4.432, 4.366, 20.28], ["Ir", -0.006, 2.825, 20.563], ["Ir", 2.219, 1.285, 20.854], ["Ir", 4.442, 6.943, 21.178]], "upper_crystal": {"fills_the_heights_above_A": 21.31, "vectors_A": [[6.6597, 0.0, 0.0], [0.0, 7.1933, 0.0], [2.2199, -1.5414, 0.2966]], "atoms_A": [["Ir", 2.22, 0.771, 18.195]]}}, "notes_on_the_results": {"doubts": ["In the transmission's longer slab r²SCAN leaves a force of 0.13 eV/Å on a relaxed atom."]}, "run_times": ["r²SCAN relaxation between two leads, in our DFT code (108 atoms): 18 s on one H200.", "r²SCAN transmission in our DFT code (162 atoms): 2,075 s on one H200.", "PBEsol transmission in our DFT code (162 atoms): 380 s on one H200.", "LAK transmission in our DFT code (162 atoms): 2,347 s on one H200.", "transmission in our DFT code, with no result as it passed its time limit: 7,204 s on one H200.", "PBEsol+SOC transmission in our DFT code, in which at least one calculation stopped for want of memory: 1,175 s on 32 vCPUs (AMD EPYC).", "PBEsol+SOC transmission in our DFT code (162 atoms): 550 s on one H200."]}